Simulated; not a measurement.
{"material": "AlN with In on 4.17% of the cation sites and Gd on 4.17% of the cation sites, stress-free", "series": ["AlN with 2 X on cation sites and 2 Gd on cation sites, in a cell of 48 formula units, stress-free: the element X changes", "AlN with 2 In on cation sites and 2 X on cation sites, in a cell of 48 formula units, stress-free: the element X changes", "AlN with n In on cation sites and n Gd on cation sites, in a cell of 48 formula units, stress-free: the number n changes"], "method": "Plane-wave PAW DFT in our DFT code, with static nuclei, in a neutral periodic cell of 48 formula units, Al44In2Gd2N48. Structures were searched with the learned potential PET-MAD, which also proposed the steps, and relaxed on r²SCAN+rVV10's forces at the k-point (¼, ¼, ¼). Values in r²SCAN, PBEsol and LDA are each relaxed again in that functional, on its own lattice, and HSE06's are single points on the r²SCAN+rVV10 structures. Energies, gaps and charges are taken on four k-points that include Γ, after a search for lower electronic states, which also tries spin in the main method, and in the others if the gap is narrow. A gap is between the last filled and the first empty level there, a defect's included. The smooth cutoff is centred at 570 eV, or 510 eV in HSE06. The cell's size and c/a are free, and it keeps its hexagonal or cubic shape. The cations are in one fixed quasi-random arrangement. The 4f shell of Gd is held in the core. Coordinations are Hoppe's effective ones, with their weighted bond lengths. The layered structure is the wurtzite's own cell, relaxed with each column's mean buckling held at zero, so it needn't be a minimum. Rock salt and zinc blende have a quasi-random arrangement of their own. Two cells' levels are lined up by the mean electrostatic potential at their N atoms. There is no vibrational, surface or interface energy.", "known_errors": ["The checks against measurements give mean differences, for r²SCAN+rVV10 unless another method is named. Our marks were set beforehand. A value's is in brackets, and changes between compositions or stresses have to be within 50% of their size, with 80% going the right way.", "The lattice constant a, against AlScN and GaScN films: 0.8% off on 13 values (mark 1%); the changes are 31% off; 9 of 9 go the right way. This met our marks.", "The ratio c/a, against AlScN, AlBN, GaScN and ZnMgO films: 0.9% off on 20 values (mark 1.5%); the changes are 33% off; 12 of 12 go the right way. This met our marks.", "The HSE06 gap, against AlScN, AlBN, AlYN and ZnMgO films: 12% off on 13 values (mark 10%); the changes are 39% off; 7 of 8 go the right way. This missed our marks.", "The dopant's share past which rock salt is lower than wurtzite, against where it first appears in films: 33% off on 4 values (mark 25%). This missed our marks. It's 49% against 35 to 40% in AlScN, 37% against 58% in ZnMgO, and 19% against 30% in AlCrN.", "Other dopants weren't checked, nor the effects of vacancies or strain.", "VASP's r²SCAN+rVV10 differs by 1% on 7 energies (of 339 meV per formula unit on average).", "In undoped crystals, on 33 energies (of 350 meV per formula unit on average), the differences from the RPA are 3% for r²SCAN+rVV10, 5% for r²SCAN, 9% for PBEsol, 6% for LDA and 4% for HSE06.", "A doped cell's stress-free phases are searched twice, the second time harder. So a lower form may remain.", "Another quasi-random arrangement of the dopants changed 36 energies between phases by 5% on average, and 27 meV per formula unit at most."], "energy_over_the_wurtzite_phase_meV_per_formula_unit": {"layered hexagonal (held flat)": {"r²SCAN+rVV10": 248.5, "r²SCAN": 258.1, "PBEsol": 210.5, "LDA": 210.1, "HSE06": 246.3, "methods_agree_on_the_sign": "yes"}, "rock salt": {"r²SCAN+rVV10": 389.6, "r²SCAN": 432.0, "PBEsol": 293.0, "LDA": 284.8, "HSE06": 386.0, "methods_agree_on_the_sign": "yes"}, "zinc blende": {"r²SCAN+rVV10": 47.9, "r²SCAN": 48.3, "PBEsol": 44.4, "LDA": 44.6, "HSE06": 52.6, "methods_agree_on_the_sign": "yes"}}, "lowest_of_these": {"r²SCAN+rVV10": "wurtzite", "r²SCAN": "wurtzite", "PBEsol": "wurtzite", "LDA": "wurtzite", "HSE06": "wurtzite"}, "changes": {"from": "AlN, stress-free", "the layered hexagonal (held flat) phase's energy over the wurtzite phase's, in meV per formula unit": {"r²SCAN+rVV10": 31.1, "r²SCAN": 30.7, "PBEsol": 25.8, "LDA": 28.9, "HSE06": 30.4, "methods_agree_on_the_sign": "yes"}, "the rock salt phase's energy over the wurtzite phase's, in meV per formula unit": {"r²SCAN+rVV10": 88.7, "r²SCAN": 89.8, "PBEsol": 84.3, "LDA": 90.8, "HSE06": 95.6, "methods_agree_on_the_sign": "yes"}, "the zinc blende phase's energy over the wurtzite phase's, in meV per formula unit": {"r²SCAN+rVV10": 0.0, "r²SCAN": 0.0, "PBEsol": -0.1, "LDA": -0.5, "HSE06": 0.3, "methods_agree_on_the_sign": "too close to tell"}, "the wurtzite phase's gap, in eV": {"r²SCAN+rVV10": -0.85, "r²SCAN": -0.85, "PBEsol": -0.73, "LDA": -0.81, "HSE06": -0.8, "methods_agree_on_the_sign": "yes"}, "the wurtzite phase's last filled and first empty levels, in eV": {"HSE06": [0.19, -0.6]}}, "phases": {"wurtzite": {"search": "PET-MAD relaxed 51 starts, of which 51 kept this phase, and r²SCAN+rVV10 refined 2.", "r²SCAN+rVV10": {"a_A": 3.154, "c_A": 5.037, "c_over_a": 1.597, "mean_u": 0.3825, "least_and_most_buckling_of_a_column_A": [0.41, 0.65], "volume_per_cation_site_A3": 21.69, "by_element": {"Al": {"coordination": 4.0, "bond_A": 1.897, "bader_charge_e": 2.5}, "In": {"coordination": 4.0, "bond_A": 2.114, "bader_charge_e": 1.54}, "Gd": {"coordination": 4.0, "bond_A": 2.21, "bader_charge_e": 1.87}, "N": {"coordination": 3.8, "bond_A": 1.905, "bader_charge_e": -2.43}}}, "r²SCAN": {"a_A": 3.157, "c_A": 5.044}, "PBEsol": {"a_A": 3.161, "c_A": 5.045}, "LDA": {"a_A": 3.136, "c_A": 5.005}, "gap_eV": {"r²SCAN+rVV10": 4.04, "r²SCAN": 4.05, "PBEsol": 3.38, "LDA": 3.61, "HSE06": 4.83}}, "layered hexagonal (held flat)": {"r²SCAN+rVV10": {"a_A": 3.339, "c_A": 4.246, "c_over_a": 1.272, "mean_u": 0.5, "least_and_most_buckling_of_a_column_A": [0.0, 0.0], "volume_per_cation_site_A3": 20.49, "by_element": {"Al": {"coordination": 4.5, "bond_A": 1.951, "bader_charge_e": 2.52}, "In": {"coordination": 4.9, "bond_A": 2.15, "bader_charge_e": 1.64}, "Gd": {"coordination": 4.9, "bond_A": 2.224, "bader_charge_e": 1.85}, "N": {"coordination": 4.4, "bond_A": 1.96, "bader_charge_e": -2.46}}}, "r²SCAN": {"a_A": 3.342, "c_A": 4.255}, "PBEsol": {"a_A": 3.35, "c_A": 4.246}, "LDA": {"a_A": 3.324, "c_A": 4.207}, "gap_eV": {"r²SCAN+rVV10": 3.24, "r²SCAN": 3.25, "PBEsol": 2.66, "LDA": 2.88, "HSE06": 3.97}, "last_filled_and_first_empty_levels'_shifts_from_the_wurtzite_phase_eV": {"HSE06": [1.08, 0.22]}}, "rock salt": {"search": "PET-MAD relaxed 51 starts, of which 51 kept this phase, and r²SCAN+rVV10 refined 2.", "r²SCAN+rVV10": {"a_A": 4.124, "volume_per_cation_site_A3": 17.53, "by_element": {"Al": {"coordination": 5.8, "bond_A": 2.038, "bader_charge_e": 2.54}, "Gd": {"coordination": 6.0, "bond_A": 2.253, "bader_charge_e": 1.88}, "In": {"coordination": 6.0, "bond_A": 2.189, "bader_charge_e": 1.73}, "N": {"coordination": 5.8, "bond_A": 2.048, "bader_charge_e": -2.47}}}, "r²SCAN": {"a_A": 4.129}, "PBEsol": {"a_A": 4.132}, "LDA": {"a_A": 4.098}, "gap_eV": {"r²SCAN+rVV10": 4.13, "r²SCAN": 4.16, "PBEsol": 3.54, "LDA": 3.53, "HSE06": 4.85}, "last_filled_and_first_empty_levels'_shifts_from_the_wurtzite_phase_eV": {"HSE06": [0.75, 0.76]}}, "zinc blende": {"search": "PET-MAD relaxed 51 starts, of which 51 kept this phase, and r²SCAN+rVV10 refined 2.", "r²SCAN+rVV10": {"a_A": 4.429, "volume_per_cation_site_A3": 21.72, "by_element": {"Al": {"coordination": 4.0, "bond_A": 1.898, "bader_charge_e": 2.49}, "Gd": {"coordination": 4.0, "bond_A": 2.212, "bader_charge_e": 1.85}, "In": {"coordination": 4.0, "bond_A": 2.114, "bader_charge_e": 1.51}, "N": {"coordination": 3.9, "bond_A": 1.906, "bader_charge_e": -2.42}}}, "r²SCAN": {"a_A": 4.435}, "PBEsol": {"a_A": 4.438}, "LDA": {"a_A": 4.403}, "gap_eV": {"r²SCAN+rVV10": 3.62, "r²SCAN": 3.66, "PBEsol": 2.98, "LDA": 3.02, "HSE06": 4.27}, "last_filled_and_first_empty_levels'_shifts_from_the_wurtzite_phase_eV": {"HSE06": [-0.04, -0.6]}}}, "r²SCAN+rVV10_structure_of_the_wurtzite_phase": {"cell_A": [[9.461, 0.0, 0.0], [0.0, 10.924, 0.0], [0.0, 0.0, 10.074]], "fractional_positions": {"Al": "0.9992 0.0021 0.9999; 0.1652 0.2498 0.9996; 0.0020 0.1664 0.2503; 0.1584 0.4146 0.2452; 0.9945 0.9995 0.5004; 0.1592 0.2495 0.4996; 0.9998 0.1667 0.7493; 0.1607 0.4170 0.7571; 0.9977 0.5008 0.0001; 0.1639 0.7504 0.0010; 0.0038 0.6681 0.2496; 0.1619 0.9172 0.2453; 0.9938 0.4979 0.5001; 0.1612 0.7552 0.4996; 0.0014 0.6656 0.7498; 0.1626 0.9166 0.7551; 0.3320 0.0009 0.0006; 0.5003 0.2458 0.0044; 0.3299 0.1700 0.2469; 0.5076 0.4057 0.2449; 0.5084 0.2440 0.4946; 0.3310 0.1642 0.7534; 0.3306 0.5018 0.0077; 0.4953 0.7540 0.9943; 0.3280 0.6784 0.2465; 0.4983 0.9222 0.2451; 0.5029 0.7561 0.5086; 0.3276 0.6722 0.7565; 0.5012 0.9185 0.7551; 0.6685 0.0006 0.9994; 0.8344 0.2488 0.9998; 0.6702 0.1631 0.2493; 0.8369 0.4093 0.2503; 0.6737 0.9976 0.4995; 0.8338 0.2484 0.4988; 0.6690 0.1617 0.7492; 0.8381 0.4144 0.7510; 0.6700 0.4948 0.9992; 0.8395 0.7536 0.9950; 0.8395 0.9210 0.2486; 0.6769 0.4965 0.5054; 0.8358 0.7502 0.5081; 0.6697 0.6690 0.7509; 0.8352 0.9179 0.7509", "In": "0.3323 0.0005 0.4975; 0.4985 0.4126 0.7537", "Gd": "0.3336 0.5007 0.4861; 0.6657 0.6681 0.2466", "N": "0.0012 0.0050 0.1879; 0.1647 0.2505 0.1871; 0.9978 0.1629 0.4410; 0.1387 0.4053 0.4297; 0.0001 0.0011 0.6907; 0.1667 0.2511 0.6917; 0.0001 0.1670 0.9385; 0.1648 0.4168 0.9472; 0.9961 0.5022 0.1885; 0.1631 0.7514 0.1881; 0.9987 0.6643 0.4418; 0.1464 0.9133 0.4325; 0.9996 0.4994 0.6907; 0.1639 0.7535 0.6905; 0.0015 0.6654 0.9379; 0.1645 0.9167 0.9443; 0.3292 0.0039 0.1930; 0.5009 0.2409 0.1911; 0.3315 0.1861 0.4340; 0.5306 0.4037 0.4332; 0.3307 0.9975 0.7090; 0.4999 0.2300 0.6830; 0.3326 0.1680 0.9425; 0.4970 0.4147 0.9635; 0.3341 0.5018 0.2044; 0.4773 0.7654 0.1769; 0.3342 0.6974 0.4332; 0.5195 0.9123 0.4331; 0.3144 0.5098 0.7061; 0.4978 0.7516 0.6990; 0.3300 0.6675 0.9444; 0.5010 0.9207 0.9419; 0.6697 0.9987 0.1882; 0.8367 0.2453 0.1901; 0.6726 0.1604 0.4386; 0.8348 0.4138 0.4401; 0.6685 0.9966 0.6901; 0.8329 0.2487 0.6896; 0.6672 0.1670 0.9396; 0.8357 0.4140 0.9388; 0.6724 0.4761 0.1822; 0.8576 0.7633 0.1805; 0.6670 0.6653 0.4690; 0.8345 0.9129 0.4401; 0.6828 0.5049 0.6928; 0.8372 0.7525 0.6968; 0.6672 0.6666 0.9472; 0.8341 0.9196 0.9385"}}, "run_times": ["one phase's search with PET-MAD, and its r²SCAN+rVV10 relaxations in our DFT code, 6 runs (96 atoms): 116 to 308 s each on 8 vCPUs (AMD EPYC 9755, Intel Xeon).", "one route's r²SCAN+rVV10 relaxations and elastic bands in our DFT code, with starts and steps from PET-MAD (96 atoms): 708 s on 8 vCPUs (AMD EPYC 9755).", "r²SCAN+rVV10 single points in our DFT code, with a search for lower electronic states and Bader charges (96 atoms): 701 s on 8 vCPUs (AMD EPYC 9755).", "the phases, bands and saddle relaxed again in r²SCAN, in our DFT code, with steps from PET-MAD (96 atoms): 392 s on 8 vCPUs (AMD EPYC 9755).", "r²SCAN single points in our DFT code, with a search for lower electronic states (96 atoms): 211 s on 8 vCPUs (AMD EPYC 9755).", "the phases, bands and saddle relaxed again in PBEsol, in our DFT code, with steps from PET-MAD (96 atoms): 365 s on 8 vCPUs (AMD EPYC 9755).", "PBEsol single points in our DFT code, with a search for lower electronic states (96 atoms): 134 s on 8 vCPUs (AMD EPYC 9755).", "the phases, bands and saddle relaxed again in LDA, in our DFT code, with steps from PET-MAD (96 atoms): 1,417 s on 8 vCPUs (AMD EPYC 9755).", "LDA single points in our DFT code, with a search for lower electronic states (96 atoms): 132 s on 8 vCPUs (AMD EPYC 9755).", "HSE06 single points in our DFT code, with a search for lower electronic states (96 atoms): 32 s on one H100."]}